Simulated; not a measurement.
{"formula": "Yb4Rh7Ge6", "space_group": "Im-3m", "property": "relaxed structure and formation energy", "method": {"name": "r²SCAN", "program": "our DFT code", "known_error": "On alloys and other crystals with few anions or none in our tests, it missed measured formation enthalpies by 0.05 eV per atom and volumes by 1.5% on average. Its competing phases and elements may have used any of our builds. Put on one zero, their energies agreed within 0.13 meV per atom in nine of ten, but about one magnetic run in fifty ended in another state."}, "notes": ["A learned potential took the relaxation's first steps, and DFT finished it. No distortion of lower symmetry was looked for, except any that an order of spins or orbitals brings, so the crystal may be unstable against one.", "The values with spin–orbit coupling rest on a further run, with no atom moved and the spins started along c. All the others leave it out. In our tests on six compounds, our DFT code and VASP differed by 0.01 eV per atom on average in the coupling's effect on the formation energy.", "The hull is built from a list of measured and predicted phases of these elements, in the same method. Most of those were relaxed by a learned potential and then loosely by DFT, which in a few left the potential's cell as it was.", "In our tests the cohesive energies of 22 transition metals missed by 0.4 eV per atom on average, and a compound carries its elements' errors in proportion.", "The states at the Fermi level are averaged over about 0.1 eV.", "A label such as Rh1 counts that element's sites, in the structure's order.", "The formation energy is relative to fcc Yb, fcc Rh and diamond Ge.", "Our list of phases has no other structure of this formula, so none was compared.", "r²SCAN binds trivalent Yb too weakly, by about 0.6 eV for each Yb atom beyond its usual error, and divalent YbCl₂ by 0.4, in our tests against measurement. It also puts Yb's filled 4f levels too high, which narrows the gap of a compound of divalent Yb or closes it.", "r²SCAN can give a metal moments that are too large, or that the real one lacks, and can choose the wrong order."], "caution": "Some of these results are doubtful; see the notes after them.", "values": {"formation_energy_eV_per_atom": -0.884, "energy_above_hull_meV_per_atom": 12, "cohesive_energy_eV_per_atom": 4.97, "band_gap_eV": 0.0, "states_at_fermi_level_per_eV_per_atom": 1.19, "unenhanced_sommerfeld_coefficient_mJ_per_K2_per_mol_of_atoms": 2.82, "density_g_per_cm3": 10.64, "volume_Å3_per_atom": 16.97, "magnetic_order": "ferrimagnetic", "kind_of_order_is_decided_in_this_method": true, "net_moment_μB_per_formula_unit": 0.97, "formation_energy_with_spin_orbit_eV_per_atom": -0.904, "band_gap_with_spin_orbit_eV": 0.0, "states_at_fermi_level_with_spin_orbit_per_eV_per_atom": 1.48, "dimensions_of_bonding": 3, "is_polar": false, "nearest_neighbours_Å": {"Rh–Ge": 2.55, "Yb–Rh": 2.94}, "neighbours": {"Yb": "6 Rh at 2.94 Å and 6 Ge at 3.01 Å [distorted cuboctahedron]", "Rh1": "6 Ge at 2.69 Å [octahedron]", "Rh2": "4 Ge at 2.55 Å, 4 Rh at 2.94 Å and 4 Yb at 2.94 Å", "Ge": "5 Rh (4 at 2.55 and 1 at 2.69 Å), 1 Ge at 2.94 Å and 4 Yb at 3.01 Å"}, "lowest_mixture_of_other_formulas": [{"formula": "YbRh2Ge2", "space_group": "I4/mmm", "share_of_atoms": 0.756, "formation_energy_eV_per_atom": -0.907, "structure_is_from": "the Materials Project"}, {"formula": "Yb2Rh3Ge", "space_group": "R-3m", "share_of_atoms": 0.151, "formation_energy_eV_per_atom": -0.839, "structure_is_by_analogy": true}, {"formula": "Yb4Rh4Ge3", "space_group": "C2/c", "share_of_atoms": 0.092, "formation_energy_eV_per_atom": -0.906, "structure_is_by_analogy": true}], "energy_above_that_mixture_meV_per_atom": 12}, "measured": ["Measured at an unlisted temperature: a = 8.253 Å (Heying et al., Zeitschrift für anorganische und allgemeine Chemie 630, 1423, 2004; COD 1535253). The relaxed volume is 2.6% larger. In the measured cell, the relaxed fractional coordinates put every atom within 0.04 Å of its measured place.", "Measured: volume 16.53 Å³/atom (diffraction)."], "structure": {"cell": {"a": 8.325}, "sites": [["Yb", "8c", 0.25, 0.25, 0.25], ["Rh", "2a", 0, 0, 0], ["Rh", "12d", 0.25, 0, 0.5], ["Ge", "12e", 0.3232, 0, 0]], "relaxed_in": "r²SCAN", "before_relaxation": {"source": "a measured one from the Crystallography Open Database", "space_group": "Im-3m", "cell": {"a": 8.253}, "sites": [["Yb", "8c", 0.25, 0.25, 0.25], ["Rh", "2a", 0, 0, 0], ["Rh", "12d", 0.25, 0, 0.5], ["Ge", "12e", 0.3183, 0, 0]]}}, "notes_on_the_results": {"notes": ["The relaxed crystal is itself among the listed phases, one from the Materials Project, and the Materials Project or the COD lists a sample in its space group.", "Spin–orbit coupling's change in the states at the Fermi level is so large that it may come from a sharp peak in the density of states, and is then unreliable.", "Spin–orbit coupling takes its largest spin moment from 0.44 to 0.30 μB."]}, "run_times": {"relaxation_and_ground_state": ["Our DFT code, r²SCAN single point, 3 runs (17 atoms, spin-polarised): from 33 s (32 k-points) to 59 s (108 k-points, light settings) on 4 vCPUs (AMD EPYC), summing to 2.3 min.", "Our DFT code, r²SCAN single point, 8 runs (spin-polarised): from 45 s (17 atoms, 7×7×7 k-mesh) to 6.4 min (34 atoms, 256 k-points) on 16 vCPUs (AMD EPYC), summing to 22 min.", "Our DFT code, r²SCAN relaxation (17 atoms, 5×5×5 k-mesh, spin-polarised, 5 steps): 93 s on 16 vCPUs (AMD EPYC).", "Our DFT code, r²SCAN single point (17 atoms, 5×5×5 k-mesh, light settings): 10 s on 4 vCPUs (AMD EPYC).", "Our DFT code, r²SCAN single point with band energies, with its SCF unconverged (17 atoms, 8×8×8 k-mesh, bands at 103 k-points, spin-polarised): 4.4 min on 16 vCPUs (AMD EPYC).", "Our DFT code, r²SCAN single point with band energies (17 atoms, 8×8×8 k-mesh, bands at 103 k-points, spin-polarised): 9.3 min on 32 vCPUs (AMD EPYC).", "Our DFT code, r²SCAN single point with band energies (17 atoms, 8×8×8 k-mesh, bands at 103 k-points, spin-polarised): 6.0 min on 16 vCPUs (AMD EPYC).", "Our DFT code, r²SCAN single point with density of states (17 atoms, 4×4×4 k-mesh, 8×8×8 k-mesh for the density of states, spin-polarised): 6.6 min on 16 vCPUs (AMD EPYC).", "Our DFT code, r²SCAN+SOC single point with density of states, with its SCF unconverged (17 atoms, 4×4×4 k-mesh, 8×8×8 k-mesh for the density of states): 14 min on 16 vCPUs (AMD EPYC).", "Our DFT code, r²SCAN+SOC single point with density of states (17 atoms, 4×4×4 k-mesh, 8×8×8 k-mesh for the density of states): 3.3 h on 16 vCPUs (AMD EPYC).", "Together these used 72 vCPU-hours."]}}